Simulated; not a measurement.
{"formula": "PbTiO3", "space_group": "P4mm", "property": "point defect", "of": {"defect": "Nb on Ti's site"}, "method": {"name": "DD-RSH-CAM supercell at one k-point, with the atoms relaxed from where r²SCAN left them after a search in PBEsol, and corrected for its size, with r²SCAN's changes of energy in a larger supercell of 125 atoms", "program": "VASP 6.6.1, with our DFT code for the band gap and the permittivities, and pydefect 0.10.1 for the correction", "known_error": "Seventeen donors' levels were 0.19 eV from measured ones on average, but the six deeper than 0.1 eV were 0.4 off and the worst 1.7; those tests had no larger supercell and no relaxation in the hybrid."}, "notes": ["Charges from +1 to −1 were calculated, in a supercell of 60 atoms whose images lie 9.7 Å apart. There, at one mean-value k-point, away from Γ, VASP relaxed eight defect structures with PBEsol, and then, with r²SCAN, the best at each charge that the defect held. A relaxation stops, often at its first step in the second functional, once it is predicted to gain under 4 meV more in the first or 8 meV in the second, and that gain is counted. One that runs out of steps may have up to 50 meV left. The size correction (after Kumagai and Oba) uses a static permittivity of 17 to 52 by axis.", "Where Nb has a partly filled d or f shell, its levels are less sure, since its starting structures and spins are r²SCAN's, and a hybrid too can misplace such a shell.", "Only the nearest neighbours are listed, so longer bonds may be left out.", "The remaining notes are on the crystal's structure and ground state.", "The gap in r²SCAN is typically 20 to 30% too narrow, by our tests."], "caution": "Some of these results are doubtful; see the notes after them.", "values": {"host_band_gap_eV": 3.85, "stable_charges": [1, 0], "further_charges_may_be_stable": true, "transition_levels": [{"charges": "+1/0", "above_valence_band_eV": 2.75, "below_conduction_band_eV": 1.1}], "capture_of_a_carrier": {"charge_before": 0, "captures": "hole", "zero_phonon_line_eV": 2.75, "relaxation_energy_eV": 0.91, "mean_phonon_energy_meV": 86, "huang_rhys_factor": 10.7, "classical_barrier_to_nonradiative_capture_eV": 0.92, "emission_peak_if_radiative_eV": 1.83, "emission_width_at_300_K_eV": 0.68}}, "structure": {"cell": {"a": 3.842, "c": 4.486}, "sites": [["Pb", "1a", 0, 0, 0], ["Ti", "1b", 0.5, 0.5, 0.4515], ["O", "1b", 0.5, 0.5, 0.8397], ["O", "2c", 0.5, 0, 0.3486]], "relaxed_in": "r²SCAN", "starting_structure": "a measured one from the Crystallography Open Database"}, "ground_state": {"method": "r²SCAN", "program": "our DFT code", "energy_above_hull_meV_per_atom": 0, "magnetic_order": "none"}, "notes_on_the_results": {"notes": ["VASP then relaxed the perfect cell and two of the defect's structures in DD-RSH-CAM, on the same lattice. The perfect cell's atoms moved by up to 0.04 Å, which gained 0.24 eV, and the defect's structures were given the same moves beforehand. The valence-band top is the perfect cell's highest level, moved by r²SCAN's step from its k-point to the true top. The gap of 3.85 eV is DD-RSH-CAM's by our DFT code on r²SCAN's structure, plus the 0.08 eV by which relaxing widened it at the cell's k-point. These values leave out spin–orbit coupling, which narrows the ground state's gap by 0.02 eV. DD-RSH-CAM's share of exact exchange falls from 100% at short range to 17% at long range, which is the inverse of the crystal's electronic permittivity, and is half way between at 0.3 Å. Where a band edge is made of d levels whose shell isn't full, DD-RSH-CAM's gap can be far too wide: by 1 to 3 eV in the monoxides from MnO to NiO (Liu et al., 2020, J. Phys.: Condens. Matter 32, 015502). In our tests it is 0.7 eV too wide in TiO₂, whose shell is empty, and in LiCoO₂, whose cobalt has no moment, it is 6.5 eV where HSE06 gives 4.2.", "With r²SCAN, VASP also relaxed the states that are stable or nearly so in a larger supercell, of 125 atoms whose images lie 12.4 Å apart, and corrected them likewise. That changed their energies by 0.00 eV at +1 and −0.18 eV at 0. DD-RSH-CAM wasn't run in that cell, and its energies at those charges are given the same changes. A still larger cell might move a level by up to as much again, either way.", "As the Fermi level rises through the gap, the defect's charge goes from +1 to 0. (+1/0) lies 2.75 eV above the valence-band top and 1.10 eV below the conduction-band bottom. No negative state was found to be stable in the gap (but no starting structure put a second electron into the first one's distortion).", "Counting from the valence-band top, the study from r²SCAN's energies, in HSE06's gap of 3.1 eV, has (+1/0) at 2.80 eV. That puts (+1/0) 0.26 eV below HSE06's conduction-band bottom. That study's energy at a charge of 0 isn't plain r²SCAN's, whose self-interaction tends to spread a carrier. The trapped electron's energy is taken from its orbital, as calculated in the same structure without that carrier.", "At a charge of +1, it has 5 O at 1.80 to 1.98 Å, where Ti had 5 O at 1.70 to 1.98 Å. At a charge of 0, with one unpaired electron and 78% of the atoms' spin on one Nb, it has 5 O at 1.81 to 2.07 Å, where Ti had 5 O at 1.70 to 1.98 Å.", "The defect's own relaxation in DD-RSH-CAM gained 0.00 eV at +1 and 0.12 eV at 0.", "At a charge of 0 the defect can capture a hole from the valence-band top, which frees 2.75 eV. The atoms then move, by 1.7 amu^½ Å in mass-weighted distance, and give 0.91 eV to phonons, so the emission peaks at 1.83 eV. Of that relaxation, 0.33 eV is the correction for the cell's size, mostly for the ions' polarisation beyond it. The motion and its forces are only those within the cell. By the forces that set off that motion, the phonons' mean energy is 86 meV, and so the Huang–Rhys factor is 11. That makes the band 0.66 eV wide at half its height in the cold, and 0.68 eV at 300 K. The two states' parabolas cross 0.92 eV up, which is the classical barrier to capture without light. Any error in DD-RSH-CAM's gap passes into these energies. Stiff modes rule the phonons' mean energy, so the Huang–Rhys factor is a lower bound. This hybrid's light wasn't checked against measurement.", "The remaining notes are on the crystal's structure and ground state.", "Its cell's c ends 8% longer than in the measured structure from which it began, which is beyond the usual error."]}, "run_times": {"this_property": ["Our DFT code, r²SCAN DFPT permittivity and Born charges with their ground state (5 atoms, 150 k-points, further k-points of its own for the field's response): 5 s on 4 vCPUs (AMD EPYC).", "Our DFT code, RPA@r²SCAN dielectric matrix at one q-point with its ground state (5 atoms, 8 k-points, 594 empty bands, 150 eV screening cutoff): 3 s on 4 vCPUs (AMD EPYC).", "Our DFT code, DD-RSH-CAM single point (5 atoms, 180 k-points): 11 s on 16 vCPUs (AMD EPYC).", "Our DFT code, DD-RSH-CAM's screened stand-in single point with band energies (5 atoms, 180 k-points, bands at 2 k-points): 15 s on 16 vCPUs (AMD EPYC).", "Our DFT code, r²SCAN single point, 2 runs (5 atoms): 3 s (150 k-points) and 5 s (588 k-points) on 4 vCPUs (AMD EPYC).", "Our DFT code, HSE06 single point with band energies (5 atoms, 180 k-points, bands at 2 k-points): 19 s on 16 vCPUs (AMD EPYC).", "Our DFT code, r²SCAN single point with band energies (5 atoms, 256 k-points, bands at 4 k-points): 7 s on 4 vCPUs (Intel Xeon).", "Our DFT code, r²SCAN DFPT Γ-point phonons, permittivity and Born charges with their ground state (5 atoms, 150 k-points, further k-points of its own for the field's response): 19 s on 4 vCPUs (Intel Xeon 6975P-C).", "pydefect, finite-size charge corrections, 20 runs: 1 to 3 s each on 4 vCPUs, summing to 43 s.", "Its runs, timed or not, include those on the perfect crystal, and the semilocal search for the defect's structures."]}}